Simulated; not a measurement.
{"formula": "Sc4Pt2CuZn", "space_group": "R-3m", "property": "electric field gradients and quadrupole couplings", "method": {"name": "r²SCAN", "program": "dft", "known_error": "In our tests on 74 crystals, 83 quadrupole couplings of various elements lay typically 10% from the measured ones, and within 25% four times in five, though small ones can be far off."}, "notes": ["Spin–orbit coupling is left out, which can move the gradients at and beside Pt. In our tests it moved some heavy elements' by next to nothing, and Bi's in Bi₂Se₃ by over half."], "caution": "Some of these results are doubtful; see the notes after them.", "values": {"sites": null}, "structure": {"cell": {"a": 4.637, "c": 22.708}, "sites": [["Sc", "6c", 0, 0, 0.123], ["Sc", "6c", 0, 0, 0.3731], ["Pt", "6c", 0, 0, 0.2485], ["Cu", "3a", 0, 0, 0], ["Zn", "3b", 0, 0, 0.5]], "relaxed_in": "r²SCAN", "starting_structure": "a calculated one from the Alexandria database"}, "ground_state": {"method": "r²SCAN", "program": "dft", "energy_above_hull_meV_per_atom": 2, "magnetic_order": "none"}, "notes_on_the_results": {"notes": ["The gradients are for atoms at rest. Vzz is the tensor's principal value of largest size, in 10²¹ V/m², and η its asymmetry. A site's number counts its element's sites in the structure's order. None is given as a value, since a gradient at Pt didn't settle.", "The gradient at Pt didn't settle, since its Vzz of about +0.17 changes by 0.05 on a coarser mesh of k-points.", "Vzz at other sites: Sc1 +0.08, Sc2 −0.09, Cu +0.10, Zn −0.37.", "At another element's site that isn't called unsure, a coarser mesh of k-points may change the gradient by up to a quarter, or by 0.04 × 10²¹ V/m² where it is small."]}, "run_times": {"this_property": ["r²SCAN single point with electric field gradients (8 atoms, 2,916 k-points, 800 eV cutoff): 39 s on 16 vCPUs (AMD EPYC).", "r²SCAN single point with electric field gradients (8 atoms, 1,372 k-points, 800 eV cutoff): 64 s on 4 vCPUs (AMD EPYC).", "Together these used 15 vCPU-minutes."]}}